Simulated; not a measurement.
{"formula": "MgNb3O8", "space_group": "Cm", "property": "a calculation that gave no result", "of": {"calculation": "spin-polarised G₀W₀", "settings": {"start": "HSE06"}}, "method": {"name": "spin-polarised G₀W₀, for the crystal as relaxed in r²SCAN", "program": "VASP 6.6.1"}, "notes": ["The remaining notes are on the crystal's structure and ground state.", "r²SCAN can choose the wrong magnetic order, or give one to a crystal that really has none."], "caution": "The crystal's structure or ground state is in some doubt; see the notes after the results.", "structure": {"cell": {"a": 12.598, "b": 3.922, "c": 6.759, "beta": 106.79}, "sites": [["Mg", "2a", 0, 0, 0], ["Nb", "2a", 0.0941, 0, 0.5756], ["Nb", "2a", 0.301, 0, 0.0161], ["Nb", "2a", 0.3999, 0, 0.6035], ["O", "2a", 0.061, 0, 0.3036], ["O", "2a", 0.1474, 0, 0.9294], ["O", "2a", 0.2541, 0, 0.6559], ["O", "2a", 0.3394, 0, 0.3124], ["O", "2a", 0.4478, 0, 0.9309], ["O", "2a", 0.5684, 0, 0.6151], ["O", "2a", 0.8271, 0, 0.0106], ["O", "2a", 0.9385, 0, 0.6456]], "relaxed_in": "r²SCAN", "starting_structure": "a calculated one from the Alexandria database"}, "ground_state": {"method": "r²SCAN", "program": "our DFT code", "energy_above_hull_meV_per_atom": 56, "magnetic_order": "antiferromagnetic"}, "notes_on_the_results": {"notes": ["In so large a cell the basis's effect is found with parallel spins, and with those r²SCAN+U left no gap.", "The remaining notes are on the crystal's structure and ground state.", "In r²SCAN, a gap as narrow as this crystal's is often half the real one, or less."]}, "run_times": {"this_calculation": ["VASP, ground state for G₀W₀, unfinished (12 atoms, 3 k-points): 3.0 min on 16 vCPUs (AMD EPYC)."]}}